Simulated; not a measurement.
{"formula": "BaLa3Ag4", "space_group": "P4/mmm", "property": "Bader charges", "method": {"name": "r²SCAN, with Bader's analysis of the density", "program": "our DFT code", "known_error": "In our tests on over 100 crystals, our DFT code's and VASP's mean charges of an element differed by 0.01 e in the median, and by about 0.3 e at most, in perchlorates, where our DFT code's match a calculation with all the electrons."}, "notes": ["Sites are numbered by element in the order of the structure's list, and are given only where an element's atoms differ by 0.05 e or more.", "A Bader charge is not an oxidation state: in a salt it's usually smaller, and in an alloy it also counts how the atoms share the space.", "Our own script averages the atoms' charges, and gives any maximum of the density on a bond between two like atoms of a non-metal or metalloid to those atoms.", "Electrons between the atoms, as in an electride, count as an atom's unless the density has a maximum there."], "values": {"mean_charges_e": {"Ba": 1.09, "La": 1.33, "Ag": -1.27}, "charges_of_unlike_sites_e": {"La1": 1.35, "La2": 1.28, "La3": 1.35}, "mean_basin_volumes_Å3": {"Ba": 27.7, "La": 25.6, "Ag": 31.9}}, "structure": {"cell": {"a": 5.494, "c": 7.694}, "sites": [["Ba", "1a", 0, 0, 0], ["La", "1b", 0, 0, 0.5], ["La", "1c", 0.5, 0.5, 0], ["La", "1d", 0.5, 0.5, 0.5], ["Ag", "4i", 0, 0.5, 0.2718]], "relaxed_in": "r²SCAN", "starting_structure": "a calculated one from the Alexandria database"}, "ground_state": {"method": "r²SCAN", "program": "our DFT code", "energy_above_hull_meV_per_atom": 45, "magnetic_order": "none"}, "run_times": {"this_property": ["Our DFT code, r²SCAN single point with Bader charges (8 atoms, 392 k-points): 27 s on 4 vCPUs (AMD EPYC)."]}}